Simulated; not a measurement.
{"formula": "Cu2Au2Si", "space_group": "Fmm2", "property": "orbital make-up of the electronic states", "method": {"name": "r²SCAN, with Löwdin's projections of the states", "program": "our DFT code", "known_error": "In our tests on 61 crystals, our DFT code and VASP agreed within 0.05 eV on a centre and 1 point on a share nine times in ten, but another choice of orbitals often changes a share by 10 to 60% of itself, and typically moves a centre by 0.1 eV, or by 0.3 for an early metal's d and 0.7 for a metal's p."}, "notes": ["Our DFT code projects the states on free atoms' orbitals, made orthogonal by Löwdin's method, and our own script averages over energy, so counts and shares are approximate.", "A shell's centre is the mean energy of the middle 80% of its filled states, over all its element's atoms, and its marks are the means around their 10% and 90% points. Its count includes its share of the bonds, so a formally empty shell has one too.", "Energies are from the Fermi level, and states are counted down to −12 eV, or −17 for Si 3p. A shell may have gaps between its marks, so its centre is a mean and needn't be a level. Weight in a distant band can pull a mark far out, and the centre too.", "Densities of states are of both spins, and are converged to about 5%, except beside narrow peaks and in dips. Those at the Fermi level are averaged over about 0.1 eV, so beside a steep edge they take in its tail.", "The rest of the states lies in shells that aren't named, such as most elements' outer s, or in no orbital, as between the atoms. Most metals' empty p shells aren't projected on, so their neighbours' counts and shares take in part of that weight.", "These states are calculated without spin–orbit coupling, which would split Au 5d."], "values": {"filled_shells": {"Cu 3d": {"electrons_per_atom": 9.8, "centre_eV": -2.99, "lower_mark_eV": -4.6, "upper_mark_eV": -2.1}, "Au 5d": {"electrons_per_atom": 9.7, "centre_eV": -5.06, "lower_mark_eV": -6.8, "upper_mark_eV": -2.9}, "Si 3p": {"electrons_per_atom": 3.5, "centre_eV": -4.27, "lower_mark_eV": -7.6, "upper_mark_eV": -0.6}}, "states_at_the_fermi_level_per_eV_per_atom": 0.14, "mean_states_per_eV_per_atom_in_ranges_from_the_fermi_level": {"−1.5 to 0 eV": 0.37, "−0.3 to 0 eV": 0.18, "0 to 0.3 eV": 0.12, "0 to 1.5 eV": 0.2}, "shares_at_the_fermi_level_percent": {"Si 3p": 33, "Cu 3d": 17, "Au 5d": 13, "the rest": 37}, "states_at_the_fermi_level_per_eV_per_atom_of_its_element": {"Cu 3d": 0.057, "Au 5d": 0.046, "Si 3p": 0.23}}, "structure": {"cell": {"a": 7.191, "b": 7.678, "c": 5.58}, "sites": [["Cu", "8d", 0.1959, 0, 0], ["Au", "8c", 0, 0.197, 0.318], ["Si", "4a", 0, 0, 0.6671]], "relaxed_in": "r²SCAN", "starting_structure": "a calculated one from the Alexandria database"}, "ground_state": {"method": "r²SCAN", "program": "our DFT code", "energy_above_hull_meV_per_atom": 58, "magnetic_order": "none"}, "notes_on_the_results": {"notes": ["Within 1.5 eV of the Fermi level the density of states, per eV and atom and averaged over about 0.1 eV, is highest (0.47) at −1.20 eV. Within 1.5 eV of the Fermi level it is lowest (0.11) at +0.25 eV."]}, "run_times": {"this_property": ["Our DFT code, r²SCAN single point with density of states (5 atoms, 9×9×9 k-mesh, 17×17×17 k-mesh for the density of states): 30 s on 16 vCPUs (AMD EPYC)."]}}